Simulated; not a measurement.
{"formula": "Ca2CrSbO6", "space_group": "P2_1/m", "property": "band gap and magnetic moments under pressure", "method": {"name": "r²SCAN+U (U = 1 eV on Cr), from cells of slightly less and more volume with the shape and atoms relaxed, at 0 K", "program": "dft", "known_error": "In our tests of r²SCAN on nine mostly stiff crystals without moments, the gap's dE/d ln V was on average 1.0 eV from the measured one and its dE/dP 7 meV per GPa, though a soft crystal's error per GPa can be many times that, and those tests say nothing of a magnet's slopes."}, "notes": ["The slopes leave out spin–orbit coupling, which can change them.", "The remaining notes are on the crystal's structure and ground state.", "In our tests on oxides, the gap in r²SCAN with a U missed measured ones by 0.5 eV on average, and was about as often too wide as too narrow.", "r²SCAN+U can choose the wrong magnetic order, or give one to a crystal that really has none."], "values": {"gap_slope_with_pressure_meV_per_GPa": 18.5, "gap_slope_with_log_volume_eV": -3.2, "least_direct_gap_slope_with_log_volume_eV": -3.31, "log_moment_slope_with_log_volume": 0.17, "hydrostatic_bulk_modulus_GPa": 173}, "structure": {"cell": {"a": 5.385, "b": 7.739, "c": 5.526, "beta": 90.03}, "sites": [["Ca", "2e", 0.0153, 0.25, 0.4357], ["Ca", "2e", 0.4952, 0.25, 0.9597], ["Cr", "2a", 0, 0, 0], ["Sb", "2d", 0.5, 0, 0.5], ["O", "2e", 0.5943, 0.25, 0.5274], ["O", "2e", 0.9174, 0.25, 0.0253], ["O", "4f", 0.2061, 0.0463, 0.6991], ["O", "4f", 0.3029, 0.0469, 0.2083]], "relaxed_in": "r²SCAN+U (U = 1 eV on Cr)", "starting_structure": "a calculated one from the Materials Project"}, "ground_state": {"method": "r²SCAN+U", "program": "dft", "energy_above_hull_meV_per_atom": 29, "band_gap_eV": 2.12, "band_gap_with_spin_orbit_eV": 2.12, "magnetic_order": "antiferromagnetic"}, "notes_on_the_results": {"notes": ["With 2% less and more volume (steps of 0.02 in ln V), and the shape and atoms relaxed, in the same magnetic order, the pressure changes by +3.61 and −3.30 GPa, which is a bulk modulus of 173 GPa. Each 1% of volume changes a by 0.35%, b by 0.33% and c by 0.32%, and the angles too.", "The r²SCAN+U gap changes by +65 meV when squeezed and by −63 meV when stretched, so dE/d ln V is −3.20 eV and dE/dP is 18.5 meV per GPa.", "The least direct gap changes by +67 meV when squeezed and by −65 meV when stretched, so its dE/d ln V is −3.31 eV and its dE/dP is 19.2 meV per GPa.", "The integral of the spin density's size, which is 0.31 μB per atom, changes by −0.33% when squeezed and by +0.35% when stretched, so d ln m/d ln V is 0.17.", "The remaining notes are on the crystal's structure and ground state.", "The crystal lies 29 meV per atom above another structure of this formula, one from OQMD in space group P2_1/c."]}, "run_times": {"this_property": ["r²SCAN+U relaxation in a fixed cell, 7 runs (20 atoms, 180 k-points, spin-polarised): from 23 s (1 step) to 2.9 min (4 steps) on 16 vCPUs, summing to 7.5 min.", "r²SCAN+U single point with band energies, 3 runs (20 atoms, 180 k-points, spin-polarised): from 28 s (bands at 64 k-points) to 50 s (bands at 102 k-points) on 16 vCPUs, summing to 2.1 min.", "Together these used 2.6 vCPU-hours."]}}